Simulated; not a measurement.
{"formula": "MnNi", "space_group": "Pm-3m", "property": "an error bar on a formation energy", "method": {"name": "BEEF-vdW's ensemble, starting from the crystal as relaxed in r²SCAN", "program": "VASP 6.6.1", "settings": {"compare": "elements"}, "run_in": "BEEF-vdW", "as_run": ["Energies in BEEF-vdW, by VASP. Each spread is one standard deviation over its ensemble of functionals, with the structures and densities held.", "The crystal was relaxed again in BEEF-vdW, from its ground state's magnetic order, and its volume grew by 2.7%."], "by_quantity": ["formation energy: BEEF-vdW, with its ensemble's spread"], "in_general": "The crystal, its elements and competing phases are relaxed in BEEF-vdW, which has an ensemble of variants (Wellendorff et al., 2012). All variants are GGAs with the same dispersion, so their spread misses shared errors. Of our 124 nonmagnetic compounds, 65% had a measured enthalpy within one spread. BEEF-vdW's formation enthalpies averaged 0.18 eV per atom too shallow for insulators, 0.12 for carbides, nitrides and borides, and about right for intermetallics. VASP gives the energies, their parts, forces and stresses, and ASE makes the ensemble's members from the parts. Our own scripts step the structures to their minima, take differences between phases, and work out the members' spread and shares."}, "notes": ["Energies in BEEF-vdW, by VASP. Each spread is one standard deviation over its ensemble of functionals, with the structures and densities held.", "It wasn't set against any competing phase.", "All the ensemble's functionals are GGAs, so its spread leaves out what a U or exact exchange would do to d or f electrons with moments. Our 124 test compounds had no moments."], "structure": {"cell": {"a": 2.921}, "sites": [["Mn", "1a", 0, 0, 0], ["Ni", "1b", 0.5, 0.5, 0.5]], "relaxed_in": "r²SCAN", "starting_structure": "a calculated one from the Open Quantum Materials Database"}, "values": {"formation_energy_in_BEEF-vdW_in_eV_per_atom": -0.129, "spread_of_the_formation_energy_over_BEEF-vdW's_ensemble_in_eV_per_atom": 0.14}, "notes_on_the_results": {"notes": ["The crystal was relaxed again in BEEF-vdW, from its ground state's magnetic order, and its volume grew by 2.7%.", "Formation energy: −0.129 eV per atom, with a spread of 0.140, from α-Mn (space group I-43m, taken as ferrimagnetic, unlike the real metal) and ferromagnetic fcc Ni (space group Fm-3m)."], "on_the_method": {"uncertainty_of_the_calculation": {"formation energy": "0.14 eV per atom"}}}, "run_times": {"this_calculation": ["VASP, BEEF-vdW single point (2 atoms, 256 k-points, spin-polarised, light settings): 15 s on 16 vCPUs (AMD EPYC).", "The learned potential PET-OMat, finite-difference Hessian to precondition DFT's relaxation, 2 runs (2 atoms): 9 to 14 s each on 4 vCPUs (AMD EPYC).", "VASP, BEEF-vdW relaxation, 2 runs (2 atoms, spin-polarised, 3 steps): 70 s (2,048 k-points) and 2.9 min (4,394 k-points) on 16 vCPUs (AMD EPYC).", "VASP, BEEF-vdW single point with its error ensemble, 2 runs (spin-polarised): 40 s (1 atom, 21×21×21 k-mesh) and 60 s (2 atoms, 4,394 k-points) on 16 vCPUs (AMD EPYC).", "VASP, BEEF-vdW single point with its error ensemble (29 atoms, 6×6×6 k-mesh, spin-polarised): 30 min on 32 vCPUs (AMD EPYC).", "Together these used 18 vCPU-hours."]}}